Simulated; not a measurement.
{"formula": "YRuAl11", "space_group": "C2/m", "property": "plasma frequency and Fermi velocity", "method": {"name": "r²SCAN", "program": "The DFT code and BoltzTraP2 26.3.1", "known_error": "In our tests on 28 metals, its plasma frequencies missed the measured ones by 13% in the median and were mostly too high, most of all in the magnets Fe and FeSn, at 1.7 and 2.6 times the measured."}, "notes": ["BoltzTraP2 interpolated the bands from 5863 irreducible k-points. The sums over the Fermi surface are at 300 K, without spin–orbit coupling. The plasma frequency is Drude's, unscreened. All electrons are taken to have one mean free path λ, which isn't calculated. Correlations that make electrons heavier are left out."], "values": {"plasma_frequency_eV": 5.0, "rms_fermi_velocity_1e5_m_per_s": 6.69, "resistivity_times_mean_free_path_1e-16_ohm_m2": 14.3, "lowest_plasma_frequency_eV": 3.98, "highest_plasma_frequency_eV": 5.7, "resistivity_times_mean_free_path_along_best_axis_1e-16_ohm_m2": 11.1, "resistivity_times_mean_free_path_along_worst_axis_1e-16_ohm_m2": 20.1}, "structure": {"cell": {"a": 5.189, "b": 12.604, "c": 7.042, "beta": 110.63}, "sites": [["Y", "2a", 0, 0, 0], ["Ru", "2d", 0, 0.5, 0.5], ["Al", "2c", 0, 0, 0.5], ["Al", "4e", 0.25, 0.25, 0], ["Al", "8j", 0.1077, 0.3916, 0.225], ["Al", "8j", 0.1869, 0.1736, 0.3591]], "relaxed_in": "r²SCAN", "starting_structure": "a calculated one from the Alexandria database"}, "ground_state": {"method": "r²SCAN", "program": "dft", "energy_above_hull_meV_per_atom": 62, "magnetic_order": "none"}, "notes_on_the_results": {"notes": ["The plasma frequency is 5.70 eV at 14° from the normal to the ab plane, 5.16 at 14° from a and 3.98 along b, with a root mean square of 5.00. On their own k-mesh, these sums have 0.35 states per eV and atom at the Fermi level.", "The resistivity times λ is 11.1 × 10⁻¹⁶ Ω m² at 2° from [101], 14.4 at 20° from [10−1] and 20.1 along b, with a harmonic mean of 14.3."]}, "run_times": {"this_property": ["r²SCAN single point with band energies, 13 runs (13 atoms, 240 k-points): from 7 s (bands at 114 k-points) to 30 s (bands at 1,466 k-points) on 16 vCPUs (AMD EPYC), summing to 3.8 min.", "BoltzTraP2, band interpolation and Boltzmann transport, 4 runs (13 atoms): from 5 s (8 bands, 114 irreducible k-points) to 24 s (8 bands, 2,051 irreducible k-points) on 4 vCPUs, summing to 47 s.", "BoltzTraP2, band interpolation and Boltzmann transport (13 atoms, 8 bands, 5,863 irreducible k-points): 1.7 min on 32 vCPUs (AMD EPYC).", "Together these used 2.0 vCPU-hours."]}}